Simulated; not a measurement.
{"formula": "AgGeF5", "space_group": "C2/c", "property": "Raman spectrum", "method": {"name": "harmonic modes at Γ, from force constants, Born charges and Raman tensors by perturbation theory in r²SCAN, with Placzek's formula for a powder's areas at 532 nm and 300 K, off resonance", "program": "The DFT code, with our own scripts for the modes, their symmetries and their areas", "known_error": "In our tests on 40 insulators, half of 110 measured Raman lines were met within 1.4%, and nine in ten within 7%; the line of largest area was the one that is measured strongest in 8 of 10 crystals (whose spectra we took from memory), and no efficiency was set against a measured one."}, "notes": ["Strongest means of largest area. Widths aren't calculated, and a narrow line may stand taller.", "Only a few kinds of bond are examined in naming a mode's motion, so it may also stretch others.", "The remaining notes are on the crystal's structure and ground state.", "r²SCAN puts Cu's and Ag's filled d levels too high, so such a compound's gap is typically 1 to 2 eV too narrow, and can close."], "caution": "Some of these results are doubtful; see the notes after them.", "structure": {"cell": {"a": 8.559, "b": 9.719, "c": 6.117, "beta": 125.13}, "sites": [["Ag", "4e", 0, 0.1296, 0.25], ["Ge", "4c", 0.25, 0.25, 0], ["F", "4e", 0, 0.6821, 0.25], ["F", "8f", 0.1588, 0.0887, 0.0122], ["F", "8f", 0.2378, 0.3068, 0.2651]], "relaxed_in": "r²SCAN", "starting_structure": "a calculated one from the Alexandria database"}, "values": {"lines_allowed_by_symmetry": 18, "strongest_line_cm-1": 625, "strongest_line_percent_of_area": 61, "strongest_line_efficiency_1e-9_per_cm_per_sr": 99, "total_efficiency_1e-9_per_cm_per_sr": 160, "lines": [{"frequency_cm-1": 45, "symmetry": "Bg", "area_percent_of_strongest": null, "kinetic_energy_and_motion": "F 67%, Ag 33%"}, {"frequency_cm-1": 69, "symmetry": "Bg", "area_percent_of_strongest": 6, "kinetic_energy_and_motion": "Ag 53%, F 47%"}, {"frequency_cm-1": 78, "symmetry": "Ag", "area_percent_of_strongest": 7, "kinetic_energy_and_motion": "Ag 99%"}, {"frequency_cm-1": 96, "symmetry": "Bg", "area_percent_of_strongest": 2, "kinetic_energy_and_motion": "Ag 52%, F 48%"}, {"frequency_cm-1": 102, "symmetry": "Ag", "area_percent_of_strongest": 7, "kinetic_energy_and_motion": "F 100%"}, {"frequency_cm-1": 109, "symmetry": "Bg", "area_percent_of_strongest": 1, "kinetic_energy_and_motion": "Ag 61%, F 39%"}, {"frequency_cm-1": 170, "symmetry": "Ag", "area_percent_of_strongest": 5, "kinetic_energy_and_motion": "F 100%"}, {"frequency_cm-1": 187, "symmetry": "Bg", "area_percent_of_strongest": 2, "kinetic_energy_and_motion": "F 99%"}, {"frequency_cm-1": 212, "symmetry": "Ag", "area_percent_of_strongest": 9, "kinetic_energy_and_motion": "F 100%"}, {"frequency_cm-1": 314, "symmetry": "Bg", "area_percent_of_strongest": "<1", "kinetic_energy_and_motion": "F 100%"}, {"frequency_cm-1": 346, "symmetry": "Ag", "area_percent_of_strongest": 5, "kinetic_energy_and_motion": "F 100%"}, {"frequency_cm-1": 351, "symmetry": "Bg", "area_percent_of_strongest": 4, "kinetic_energy_and_motion": "F 100%"}, {"frequency_cm-1": 362, "symmetry": "Ag", "area_percent_of_strongest": 4, "kinetic_energy_and_motion": "F 100%"}, {"frequency_cm-1": 464, "symmetry": "Bg", "area_percent_of_strongest": "<1", "kinetic_energy_and_motion": "F 100%; stretches Ge–F"}, {"frequency_cm-1": 507, "symmetry": "Ag", "area_percent_of_strongest": 3, "kinetic_energy_and_motion": "F 100%; stretches Ge–F"}, {"frequency_cm-1": 516, "symmetry": "Bg", "area_percent_of_strongest": "<1", "kinetic_energy_and_motion": "F 100%; stretches Ge–F"}, {"frequency_cm-1": 625, "symmetry": "Ag", "area_percent_of_strongest": 100, "kinetic_energy_and_motion": "F 100%; stretches Ge–F"}, {"frequency_cm-1": 641, "symmetry": "Bg", "area_percent_of_strongest": 7, "kinetic_energy_and_motion": "F 100%; stretches Ge–F"}], "optical_modes_by_where_symmetry_allows_them": {"Raman": "8Ag + 10Bg", "infrared": "10Au + 11Bu"}, "mean_electronic_permittivity": 2.19}, "ground_state": {"method": "r²SCAN", "program": "dft", "energy_above_hull_meV_per_atom": 0, "magnetic_order": "none"}, "notes_on_the_results": {"notes": ["Its lines under 50 cm⁻¹ aren't counted among the strongest, in the shares or in the efficiencies. They lie close to the laser's own line, and their areas go nearly as the inverse square of an unsure frequency. As calculated, and in percent of the strongest line above 50 cm⁻¹, the area is 2 at 45 cm⁻¹.", "In the vibration at 625 cm⁻¹, with the largest move of an atom taken as 0.1 Å, the first-order changes of length include 0.00 to +0.10 Å for Ge–F (1.77 to 1.89 Å long, and changing most at 1.77).", "For the three strongest lines above 50 cm⁻¹, the sites with at least 15% of the kinetic energy are: F2 (52%) and F3 (48%) in the Ag line at 625 cm⁻¹; F3 (77%) and F2 (22%) in the Ag line at 212 cm⁻¹; F2 (36%), F3 (36%) and F1 (28%) in the Bg line at 641 cm⁻¹. An element's sites are numbered in the structure's order.", "With a least direct gap of only 2.86 eV in r²SCAN, the Raman strengths are rough, and in our test a gap of 1.2 eV gave ZnO the wrong strongest line. They grow fast as a gap narrows, so any error in the gap shows in them, and a laser of 2.33 eV that is near the real gap, or above it, gives other strengths, by resonance.", "A separate calculation of its harmonic spectrum, by frozen waves, found no imaginary mode at its own wavevectors."]}, "run_times": {"this_property": ["r²SCAN DFPT Γ-point phonons, permittivity and Born charges with their ground state (14 atoms, 80 k-points, further k-points of its own for the field's response): 54 s on 16 vCPUs (AMD EPYC).", "r²SCAN DFPT Raman tensors and χ⁽²⁾ with their ground state (14 atoms, 4×4×4 k-mesh, further k-points of its own for the field's response): 2.2 min on 16 vCPUs (Intel Xeon).", "Together these used 49 vCPU-minutes."]}}